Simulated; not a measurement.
{"formula": "DyPt3B", "space_group": "P4mm", "property": "plasma frequency and Fermi velocity", "method": {"name": "r²SCAN", "program": "Our DFT code and BoltzTraP2 26.3.1", "known_error": "In our tests on 28 metals, its plasma frequencies missed the measured ones by 13% in the median and were mostly too high, most of all in the magnets Fe and FeSn, at 1.7 and 2.6 times the measured."}, "notes": ["BoltzTraP2 interpolated the bands from 245 irreducible k-points. The sums over the Fermi surface are at 300 K, without spin–orbit coupling. The plasma frequency is Drude's, unscreened. All electrons are taken to have one mean free path λ, which isn't calculated. Correlations that make electrons heavier are left out.", "The remaining notes are on the crystal's structure and ground state.", "Dy is calculated as trivalent, with its 4f electrons held in the core, so their moment and levels are left out. Its PAW file is pslibrary's, regenerated with an added f projector that was set by agreement with VASP.", "The ground state's values with spin–orbit coupling are our DFT code's without it, plus the changes that VASP finds in r²SCAN, since our DFT code can't add it with our PAW files that hold 4f electrons in the core."], "values": {"plasma_frequency_eV": 4.18, "rms_fermi_velocity_1e5_m_per_s": 8.13, "resistivity_times_mean_free_path_1e-16_ohm_m2": 24.2, "lowest_plasma_frequency_eV": 4.01, "highest_plasma_frequency_eV": 4.5, "resistivity_times_mean_free_path_along_best_axis_1e-16_ohm_m2": 20.1, "resistivity_times_mean_free_path_along_worst_axis_1e-16_ohm_m2": 27.0}, "structure": {"cell": {"a": 3.952, "c": 5.041}, "sites": [["Dy", "1a", 0, 0, 0], ["Pt", "1b", 0.5, 0.5, 0.1229], ["Pt", "2c", 0.5, 0, 0.5233], ["B", "1b", 0.5, 0.5, 0.716]], "relaxed_in": "r²SCAN", "starting_structure": "a calculated one from the Open Quantum Materials Database"}, "ground_state": {"method": "r²SCAN", "program": "our DFT code", "energy_above_hull_meV_per_atom": 0, "magnetic_order_without_4f_moments": "none"}, "notes_on_the_results": {"notes": ["The plasma frequency is 4.01 eV in the ab plane and 4.50 along c, with a root mean square of 4.18. On their own k-mesh, these sums have 0.16 states per eV and atom at the Fermi level.", "The resistivity times λ is 27.0 × 10⁻¹⁶ Ω m² in the ab plane and 20.1 along c, with a harmonic mean of 24.2."]}, "run_times": {"this_property": ["Our DFT code, r²SCAN single point with band energies, 3 runs (5 atoms, 588 k-points): from 13 s (bands at 100 k-points) to 19 s (bands at 320 k-points) on 4 vCPUs (AMD EPYC), summing to 48 s.", "BoltzTraP2, band interpolation and Boltzmann transport, 2 runs (5 atoms, 4 bands): 6 s (100 irreducible k-points) and 6 s (245 irreducible k-points) on 4 vCPUs (AMD EPYC).", "Together these used 4.0 vCPU-minutes."]}}